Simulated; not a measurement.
{"property": "capture of carriers at a defect's level", "host": "β-Ga₂O₃", "formula": "Ga2O3", "space_group": "C2/m", "defect": "Li on a site of Ga next to Ti on a site of Ga", "symbol": "Li_Ga–Ti_Ga", "level": "(+2/+1)", "lies_on": "site 1 of Ga's 2 kinds (4 O at a mean 1.84 Å in the crystal) and site 2 of Ga's 2 kinds (6 O at a mean 2.00 Å in the crystal)", "method": "Every value is calculated by DFT, and not measured, in our plane-wave PAW DFT code. Each is under its method's name: the screened hybrid HSE06; DD-r²SCAN, which is r²SCAN with a share of 1/ε∞ = 0.265 of unscreened exact exchange; the middle-range hybrid HISS; or plain r²SCAN, whose gap is too narrow. The cell has 170 sites, on r²SCAN's lattice, with one mean-value k-point and smooth cutoffs centred on 510 eV (HSE06 and HISS) and 540 eV (DD-r²SCAN and r²SCAN). Each charge's start came from a search of many sites, shapes and spins in r²SCAN and HSE06, on an earlier build. HSE06 relaxed those starts. To find two states that a downhill path joins, one charge's structure is then given the other charge and relaxed. Each method relaxed both states at those spins, and followed each along the line through the minima, with closed shells kept unpolarised. Lower electronic states were searched for at both minima's structures, and not at the other points. The points take a looser SCF tolerance than the default, which moved a test's energy by under 0.2 meV. Where the carrier leaves its orbital on the defect, the difference of the two curves is extended as a straight line. Levels have Kumagai and Oba's correction (Phys. Rev. B 89, 195205), and count from that method's own band edges. The ions beyond the cell are added, as a second vibration that a point charge displaces, to the relaxation energies, Huang–Rhys factors, light, barriers and cross-sections. Cross-sections follow Alkauskas, Yan and Van de Walle (Phys. Rev. B 90, 075202), on each method's anharmonic curves. All take HSE06's electron–phonon coupling with the bands within 26 meV of the edge, uncorrected for the cell's charge, and a point charge's Sommerfeld factor at HSE06's harmonic mean mass. That analysis is by our own code. There is no spin–orbit coupling, dispersion term, vibrational entropy or narrowing of the gap by vibrations.", "lab_check": {"result": "This kind missed most of the marks that were set before it was compared with measurements. Only its levels passed. The figures are HSE06's, mostly for Si, Ge and GaN, and no gate oxide or silicon nitride was checked.", "levels": "Passed in HSE06 and DD-r²SCAN, and missed in the other two. 55 of 57 were found, and missed by 0.13 eV on average (10% of the gap), and by up to 0.67. DD-r²SCAN's missed by 0.13, HISS's by 0.18 and r²SCAN's by 0.28. Differences within a host missed by 0.14 eV, which is 90% of their mean size, though those over 0.2 eV had the right sign in 93% of pairs. The only three in oxides (Ga₂O₃ and ZnO) were all about 0.4 eV too shallow (34 to 71% of their depth). HSE06's gaps of GaN and AlN are 8% too narrow, and the other hybrids' 5 to 16% too wide. Oxides' gaps may be further off.", "relaxation_energies": "Missed. 20 were too large by 0.17 eV on average (53% of the measured mean), as an offset and not a factor, and the other hybrids' were larger still. In GaN about 0.07 eV of that comes from how the measured ones are defined. Changes within a host were good to 28%, and those over 0.1 eV had the right sign in 96% of pairs. Ten phonon energies were 37% too low, largely as they leave out the ions beyond the cell.", "light": "Missed. All 16 energies were too low, by 0.45 eV on average (17%; DD-r²SCAN's missed by 12% and HISS's by 11%) and by up to 1.3 in ZnO, though changes over 0.2 eV within a host all had the right sign. Ten widths in GaN were within 11% on average, but their order was unreliable.", "cross_sections": "Missed badly. 30 of 44 got a value. The 16 that release under three times their relaxation energy were off by a median factor of 10, and by up to 10⁵. The other 14 were off by a median factor of about 6,000, and by up to 10¹⁰ or more, nearly all too low, as were all 7 at attractive centres.", "barriers": "Missed. The cross-sections' own had a value for only 11, which missed by 0.02 eV on average, or as much as their size. Of the 16 classical barriers on the curves, 8 were under 0.1 eV, and the rest were 0.12 to 2.3 eV. So a high barrier or a small cross-section here doesn't show that the real capture is slow."}, "known_error": "A random sample, of 69 levels of 25 defects, was repeated in HSE06 in a cell about twice as large, at one k-point. In gaps over 2 eV the levels moved by 0.3% of the gap on average, the relaxation energies by 1.5% of their mean and the barriers by 5% of theirs. In narrower gaps those were 1.3%, 7% and 27%, the last mostly in a few cases. Cross-sections typically moved under twofold, but at worst by over 10⁵ (in Ge). By the later, fuller set of those repeats, about one in nine distances between the minima, and one in seven Huang–Rhys factors, moved by 10% or more. Searching 26 crossings in all coordinates changed their barriers by about 20% of their mean, and lowered 5 by over 0.1 eV. In a small cell, VASP's HSE06 repeated 172 sums of the two relaxation energies to 0.3% of their mean in the wider gaps, and to 0.5% in the narrower. In one more it ended in another electronic state, and was 55% higher. A barrier that rests on an extended curve is rough. Searching 61 defects again, with three times the random moves, found a lower state at 7 of their 183 stable charges (4%).", "definitions": "Q is the mass-weighted distance along the straight line from the higher charge's minimum (x = 0) to the lower's (x = 1). A charge's relaxation energy is its energy at the other's structure above its own minimum. Its phonon energy is from the cell's curvature along Q about that minimum, and its Huang–Rhys factor counts the phonons in its relaxation. A barrier on the curves is the least classical energy at which the two states meet, with the carrier at its band's edge. Tunnelling or a crossing off the line can make a real activation energy far lower, and a repulsive centre's field adds to it. Marcus's is (released − λ)²/4λ, for the mean relaxation energy λ, where the two are within twofold. A capture is inverted if it releases more than the final charge's relaxation energy. Light's energies are vertical ones, between the level and that band's edge. They're given where they lie in the gap and both charges keep the carrier on the defect, and don't show that it glows. A width is at half height, for a Gaussian. It takes one vibration along the line for all those in the cell, and so is narrower than they would give wherever soft and stiff ones both take part. A cross-section is for direct capture by many phonons alone, into one final structure, and is the coefficient over √(3kT/m), with the density-of-states mass. It leaves out capture through excited or hydrogen-like states, other vibrations, Auger capture and light, so a real one can be far larger. The carrier is taken to be in its band, though many oxides trap holes by themselves. A host's atom between the sites, with an empty site beside it, has sometimes just swung aside by about 1 Å, with its bonds whole. A small v is a vacancy.", "notes_with_values_in_HSE06_unless_they_name_another_method": ["In this host HSE06 traps a hole with no defect, about 0.24 eV from its band's edge. So a defect binds one only by as much as its level is deeper than that.", "Some of these results are doubtful; see the notes after them."], "band_gap_eV": {"HSE06": 4.21, "DD-r²SCAN": 5.54, "HISS": 5.39, "r²SCAN": 3.02}, "level_above_valence_band_eV": {"HSE06": 0.8, "DD-r²SCAN": 1.64, "HISS": 1.48, "r²SCAN": -0.05}, "distance_between_the_minima_u½Å": {"HSE06": 2.4, "DD-r²SCAN": 2.45, "HISS": 2.51, "r²SCAN": 2.07}, "longest_move_of_an_atom_Å": {"HSE06": 0.18, "DD-r²SCAN": 0.18, "HISS": 0.18, "r²SCAN": 0.14}, "part_of_each_relaxation_energy_from_ions_beyond_the_cell_eV": 0.3, "states": [{"charge": 2, "net_spin_μB": 3, "structure_in_HSE06": "One Li lies on a 4-fold site of Ga, with 4 O at 1.84 to 1.93 Å. One Ti lies on a 6-fold site of Ga, with 6 O at 1.87 to 2.13 Å. Those two atoms are 3.13 Å apart.", "relaxation_is_a_rough_one_from_an_extended_curve_in": "HSE06 and r²SCAN", "relaxation_energy_eV": {"HSE06": 1.22, "DD-r²SCAN": 1.37, "HISS": 1.44, "r²SCAN": 0.71}, "phonon_energy_meV": {"HSE06": 36, "DD-r²SCAN": 38, "HISS": 38, "r²SCAN": 33}, "Huang_Rhys_factor": {"HSE06": 29.0, "DD-r²SCAN": 32.0, "HISS": 34.0, "r²SCAN": 16.0}}, {"charge": 1, "net_spin_μB": 2, "structure_in_HSE06": "One Li lies on a 4-fold site of Ga, with 4 O at 1.83 to 1.93 Å. One Ti lies on a 6-fold site of Ga, with 6 O at 1.87 to 2.15 Å. Those two atoms are 3.09 Å apart.", "relaxation_energy_eV": {"HSE06": 1.07, "DD-r²SCAN": 1.34, "HISS": 1.44, "r²SCAN": 0.74}, "phonon_energy_meV": {"HSE06": 40, "DD-r²SCAN": 42, "HISS": 42, "r²SCAN": 34}, "Huang_Rhys_factor": {"HSE06": 23.0, "DD-r²SCAN": 29.0, "HISS": 31.0, "r²SCAN": 17.0}}], "electron_capture": {"reaction": "Li_Ga–Ti_Ga(+2) + e⁻ → Li_Ga–Ti_Ga(+1)", "centre": "attractive", "energy_released_eV": {"HSE06": 3.41, "DD-r²SCAN": 3.91, "HISS": 3.91, "r²SCAN": 3.07}, "barrier_rests_on_an_extended_curve_in": "DD-r²SCAN, HISS and r²SCAN", "barrier_on_the_curves_eV": {"HSE06": "not found, as the level stops moving", "r²SCAN": "over 2.5"}, "Marcus's_barrier_eV": {"HSE06": 1.12, "DD-r²SCAN": 1.2, "HISS": 1.06, "r²SCAN": 1.89}, "emitted_light_eV": {"HSE06": 2.34, "DD-r²SCAN": 2.57, "HISS": 2.47, "r²SCAN": 2.33}, "its_width_at_0_K_eV": {"HSE06": 0.43, "DD-r²SCAN": 0.53, "HISS": 0.58, "r²SCAN": 0.43}, "absorbed_light_that_frees_the_carrier_eV": {"DD-r²SCAN": 5.28, "HISS": 5.35}, "doubts_on_the_cross_section": "An attractive centre often captures much faster through its hydrogen-like states.", "direct_multiphonon_cross_section_at_300_K_cm²": {"DD-r²SCAN": "under 1e-24", "HISS": "under 1e-24", "r²SCAN": "under 1e-24"}, "in_HSE06": {"coupling_eV_per_u½Å": 0.0054, "coupling_taken_at": "Li_Ga–Ti_Ga(+2)", "Sommerfeld_factor_at_300_K": 15.0}}, "hole_capture": {"reaction": "Li_Ga–Ti_Ga(+1) + h⁺ → Li_Ga–Ti_Ga(+2)", "centre": "repulsive", "energy_released_eV": {"HSE06": 0.8, "DD-r²SCAN": 1.64, "HISS": 1.48, "r²SCAN": -0.05}, "barrier_rests_on_an_extended_curve_in": "HSE06 and DD-r²SCAN", "barrier_on_the_curves_eV": {"HSE06": 0.04, "DD-r²SCAN": 0.01, "HISS": 0.0}, "Marcus's_barrier_eV": {"HSE06": 0.03, "DD-r²SCAN": 0.01, "HISS": 0.0, "r²SCAN": 0.21}, "emitted_light_eV": {"DD-r²SCAN": 0.26}, "absorbed_light_that_frees_the_carrier_eV": {"HSE06": 1.87, "DD-r²SCAN": 2.97, "HISS": 2.92, "r²SCAN": 0.69}, "doubts_on_the_cross_section": "The coupling along the line is very weak, as it is where symmetry forbids it, so other vibrations, or a band just past the edge, may carry the capture. A point charge overstates the repulsion of so heavy or weakly screened a carrier.", "direct_multiphonon_cross_section_at_300_K_cm²": {"HSE06": 2.7e-22, "DD-r²SCAN": 8.2e-22, "HISS": 1.1e-21, "r²SCAN": "under 1e-24"}, "its_range_among_the_hybrids_in_decades": 0.6, "in_HSE06": {"coupling_eV_per_u½Å": 0.0018, "coupling_taken_at": "Li_Ga–Ti_Ga(+2)", "Sommerfeld_factor_at_300_K": 1.4e-05, "coefficient_at_300_K_cm³_per_s": 1.6e-15, "cross_section_cm²": {"150 K": 7.4e-24, "450 K": 1.4e-21}, "its_activation_energy_near_300_K_eV": 0.12}}, "agreement_between_methods": {"the_level_lies": {"in the gap's lower half": "HSE06, DD-r²SCAN and HISS", "outside the gap": "r²SCAN"}, "the_lower_barrier_on_the_curves_is": {"the hole's": "DD-r²SCAN, HISS and r²SCAN"}, "the_electron's_capture_is": {"inverted": "HSE06, DD-r²SCAN, HISS and r²SCAN"}, "the_hole's_capture_is": {"not inverted": "HSE06 and r²SCAN", "inverted": "DD-r²SCAN and HISS"}, "range_of_λ_among_the_hybrids_as_percent_of_its_mean": 22}, "atoms_in_HSE06": {"orbital_that_takes_the_carrier": "By Löwdin's projections at x = 0.5 and one k-point, which can make like atoms differ, it has 75% on O6 (mostly p), and 3% on the half of the atoms that is furthest from the defect.", "bonds_and_near_distances_that_change_most_Å_from_+2_to_+1": ["Ga2–O6 2.033 → 1.862", "O6–Ga1 2.031 → 1.862", "Ga2–O14 1.998 → 2.149", "Ga1–O13 1.990 → 2.133", "O6–Li1 1.933 → 1.825", "O12–Ga3 2.145 → 2.053"], "columns": "atom | place at x = 0, in Å from the defect's middle | move to x = 1, in Å | moments at x = 0 and 1, in μB | Bader charges likewise", "nearest_atoms": ["Li1 | 1.55 0.00 -0.21 | -0.05 0.00 -0.17 | 0.02 0.01 | 0.89 0.89", "Ti1 | -1.55 0.00 0.21 | 0.02 0.00 -0.02 | 0.00 0.00 | 2.45 2.44", "O1 | 0.16 0.00 1.00 | 0.01 0.00 -0.02 | 0.00 0.00 | -1.32 -1.31", "O2 | -1.28 1.47 -0.92 | -0.03 0.02 0.01 | 0.01 0.00 | -1.28 -1.28", "O3 | -1.28 -1.47 -0.93 | -0.03 -0.02 0.01 | 0.01 0.00 | -1.28 -1.28", "O4 | 2.61 -1.55 0.04 | 0.00 0.01 -0.01 | 0.77 0.78 | -0.83 -0.82", "O5 | 2.61 1.55 0.05 | -0.01 -0.01 -0.01 | 0.77 0.78 | -0.83 -0.82", "O6 | 1.26 -0.01 -2.12 | -0.12 0.00 -0.05 | 0.87 0.03 | -0.78 -1.37", "O7 | -3.50 0.00 -0.06 | 0.00 0.00 0.00 | 0.00 0.00 | -1.32 -1.32", "O8 | -1.81 -1.53 1.66 | 0.00 0.00 0.00 | 0.00 0.00 | -1.35 -1.35", "O9 | -1.82 1.54 1.66 | 0.00 0.00 0.00 | 0.00 0.00 | -1.35 -1.36", "Ga1 | 1.52 1.57 -3.38 | -0.04 -0.10 0.12 | 0.01 0.00 | 2.05 2.04", "Ga2 | 1.52 -1.57 -3.39 | -0.04 0.10 0.12 | 0.01 0.00 | 2.05 2.04", "O10 | 3.38 1.50 -2.88 | 0.03 0.02 -0.04 | 0.04 0.01 | -1.32 -1.33", "O11 | 3.38 -1.51 -2.88 | 0.03 -0.02 -0.04 | 0.04 0.01 | -1.32 -1.33", "O12 | -0.36 1.48 -3.96 | -0.03 0.04 -0.05 | 0.01 0.00 | -1.34 -1.34", "O13 | 1.67 3.03 -4.71 | 0.00 0.00 0.02 | 0.00 0.00 | -1.34 -1.34", "O14 | 1.66 -3.05 -4.73 | -0.01 0.00 0.02 | 0.00 0.00 | -1.34 -1.34", "Ga3 | -0.21 3.05 -5.41 | 0.01 -0.02 0.02 | 0.00 0.00 | 2.05 2.05"]}, "curves_in_HSE06": {"columns": "x | Q in u½Å | the cell's energy in eV above its own minimum, of Li_Ga–Ti_Ga(+2) | of Li_Ga–Ti_Ga(+1). Brackets mark a point that the curve leaves out, as one charge's electrons are changing their state there or before it, and a dash one that wasn't obtained.", "points": ["-1.71 | -4.11 | 2.598 | –", "-1.25 | -3.01 | 1.398 | (2.749)", "-0.81 | -1.95 | 0.596 | (1.784)", "-0.39 | -0.93 | 0.137 | 1.161", "0.00 | 0.00 | 0.000 | 0.770", "0.25 | 0.60 | 0.058 | 0.505", "0.50 | 1.20 | 0.232 | 0.247", "0.75 | 1.80 | 0.521 | 0.066", "1.00 | 2.40 | (0.901) | 0.000", "1.37 | 3.30 | (1.326) | 0.160", "1.71 | 4.11 | – | 0.618", "2.05 | 4.93 | – | 1.417", "2.40 | 5.76 | – | 2.618"]}, "host_crystal": {"primitive_cell_Å": ["0.0000 3.0398 0.0000", "-1.3888 0.0000 5.6410", "6.1283 -1.5199 0.0022"], "supercell_matrix": [[-2, -2, -1], [-4, 1, 0], [1, -1, -2]], "nearest_image_Å": 12.6, "means_over_directions_in_r²SCAN": {"optical_permittivity": 3.78, "static_permittivity": 11.0, "mean_longitudinal_optical_phonon_meV": 80}, "masses_of_one_band_and_valley_in_HSE06": {"electron": {"density_of_states": 0.27, "harmonic_mean": 0.27}, "hole": {"density_of_states": 3.7, "harmonic_mean": 3.6}}}, "notes_on_the_results": {"notes_with_values_in_HSE06_unless_they_name_another_method": ["In the search for starts Li_Ga–Ti_Ga(+2) had another spin within 0.1 eV, so its spin is undecided.", "This Li_Ga–Ti_Ga(+1) lies 0.26 eV above the lowest that was found at that charge, and so is metastable. The level between the two charges' lowest states is at 0.54 eV from the valence band's edge.", "In HSE06 the level stops moving along the line before it reaches the conduction band. An excited state, which an extended curve may follow, or other motions could still take it there, so this doesn't show that electrons are captured slowly.", "In HSE06 the carrier moves to other atoms on the way to the conduction band, and the curves follow it. Its first orbital might still reach the band.", "In r²SCAN the level lies outside the gap, so one of the two charges would give up its carrier to a band.", "In r²SCAN the carrier moves to other atoms on the way to the conduction band, and the curves follow it. Its first orbital might give a lower barrier."]}, "run_times": ["HSE06 relaxation and search for lower electronic states in our DFT code, 4 runs (170 atoms): 30 to 41 s each on one H100.", "HSE06 in our DFT code: both charges' relaxations, the points of both curves, and the searches for lower electronic states (170 atoms): 285 s on one H100.", "HSE06 relaxation of the perfect supercell, and band edges in the primitive cell, in our DFT code (170 atoms): 19 s on one H200.", "HSE06 electron–phonon couplings with the band edges in our DFT code (170 atoms): 211 s on one H100.", "DD-r²SCAN in our DFT code: both charges' relaxations, the points of both curves, and the searches for lower electronic states (170 atoms): 397 s on one H100.", "DD-r²SCAN relaxation of the perfect supercell, and band edges in the primitive cell, in our DFT code (170 atoms): 17 s on one H200.", "HISS in our DFT code: both charges' relaxations, the points of both curves, and the searches for lower electronic states (170 atoms): 363 s on one H100.", "HISS relaxation of the perfect supercell, and band edges in the primitive cell, in our DFT code (170 atoms): 51 s on one H200.", "r²SCAN in our DFT code: both charges' relaxations, the points of both curves, and the searches for lower electronic states (170 atoms): 1,177 s on 32 vCPUs (Intel Xeon 6975P-C).", "r²SCAN relaxation of the perfect supercell, and band edges in the primitive cell, in our DFT code (170 atoms): 20 s on 32 vCPUs (AMD EPYC)."]}